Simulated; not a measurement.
{"formula": "Ag2VO(P2O7)", "space_group": "P2_1/c", "property": "surface energy and band edges", "of": {"face": "(0 1 1)", "termination": "half a plane of O, with half a plane of O at 0.12 Å and Ag2O at 0.44 Å beneath it as cut"}, "method": {"name": "r²SCAN+U (U = 1 eV on V) on a slab, with HSE06 for the band edges that are marked so", "program": "dft", "known_error": "Magnets with a gap are untested, and on ten faces of other crystals ionisation energies were on average 0.8 eV too low in r²SCAN and 0.4 eV off in HSE06, and up to 1.7 and 1.1 too low. No slab in those tests had a U."}, "notes": ["The slab was started in the crystal's magnetic order, and no other was tried at the face.", "The moments are sizes, for each element's outermost atoms, however deep those lie. Each is within a sphere whose radius is about 0.4 of its atom's shortest bond, so a change in that bond at the face changes the value by that alone.", "The cut isn't flat, but goes round some atoms.", "In the slab's middle, the orbitals that have a U started from the crystal's own filling. Near its faces they went on from a thinner slab's, which had started from that too. The free atoms were slightly shaken. The outer ions' other fillings weren't searched, and one may lie lower.", "The slab is bare and stoichiometric. A learned potential (PET-OMat) chose its cut and starting positions, from which r²SCAN+U relaxed it, with its middle held. A reconstruction may have been missed.", "The remaining notes are on the crystal's structure and ground state.", "r²SCAN+U can choose the wrong magnetic order, or give one to a crystal that really has none.", "A U can give moments to a compound with one d electron that really has none, as it does the metal SrVO₃, and VO₂, whose ions really pair."], "caution": "Some of these results are doubtful; see the notes after them.", "structure": {"cell": {"a": 7.669, "b": 13.746, "c": 6.278, "beta": 99.32}, "sites": [["Ag", "4e", 0.0323, 0.1448, 0.4246], ["Ag", "4e", 0.45, 0.2096, 0.3507], ["V", "4e", 0.2752, 0.5776, 0.7341], ["P", "4e", 0.1381, 0.1265, 0.965], ["P", "4e", 0.328, 0.5209, 0.2509], ["O", "4e", 0.0366, 0.6405, 0.6873], ["O", "4e", 0.1307, 0.0531, 0.1436], ["O", "4e", 0.2157, 0.2235, 0.0487], ["O", "4e", 0.2175, 0.5415, 0.0301], ["O", "4e", 0.2781, 0.5911, 0.4179], ["O", "4e", 0.2766, 0.0866, 0.8161], ["O", "4e", 0.3954, 0.6728, 0.8174], ["O", "4e", 0.4759, 0.0195, 0.2589]], "relaxed_in": "r²SCAN+U (U = 1 eV on V)", "starting_structure": "a measured one from the Crystallography Open Database", "slab": {"atoms": 156, "thickness_A": 16.9, "surface_cell": {"a": 7.67, "b": 15.11, "gamma": 86.1}}}, "values": {"surface_energy_J_per_m2": 0.54, "ionisation_energy_eV": 6.3, "electron_affinity_eV": 4.31, "ionisation_energy_hse06_eV": 7.35, "electron_affinity_hse06_eV": 3.74, "gap_at_face_eV": 1.99, "tensile_surface_stress_averaged_over_directions_N_per_m": 0.3, "outer_atoms_move_out_from_slab_middle_A": {"O": -0.16}, "moment_within_spheres_of_topmost_atoms_μB": {"V": 0.74}, "their_moment_within_spheres_in_the_crystal_μB": {"V": 0.76}}, "ground_state": {"method": "r²SCAN+U", "program": "dft", "energy_above_hull_meV_per_atom": 0, "magnetic_order": "ferrimagnetic", "kind_of_order_is_decided_in_this_method": false}, "notes_on_the_results": {"notes": ["Relaxing moves Ag atoms by up to 1.4 Å, so the values are of a face that has rearranged, and may no longer end as it was cut.", "In HSE06 the crystal and the slab may have their open shells in different states, so its band edges are less sure.", "The surface stress isn't converged with thickness: a thinner slab gives 0.5 N/m.", "The cut breaks 8.6 Ag–O (2.28 to 2.58 Å) and 3.5 V–O (2.04 Å) bonds per nm², besides 8.6 Ag–O (2.69 to 3.13 Å) contacts, for the two new faces together.", "Another cut of this face gives 0.59 J/m².", "The remaining notes are on the crystal's structure and ground state.", "The magnetic order is undecided, since the lowest states are too close to rank with confidence.", "The gap depends on the order: in r²SCAN+U and on the same k-points, another state, with opposed spins and no net moment, has a gap that is 0.18 eV wider."]}, "run_times": {"this_property": ["The learned potential PET-OMat, first guess at the structure, which DFT may not use (52 atoms): 15 s on 4 vCPUs (AMD EPYC).", "The learned potential PET-OMat, screening and relaxations of candidate slabs, 6 runs: from 10 s (at most 96 atoms) to 25 min (at most 200 atoms, 11 faces) on 16 vCPUs (AMD EPYC), summing to 38 min.", "r²SCAN+U relaxation in a fixed cell, 11 runs (spin-polarised): from 1.7 min (52 atoms, 24 k-points, 8 steps) to 12 min (156 atoms, 6 k-points, cell with vacuum, 10 steps) on 16 vCPUs, summing to 60 min.", "r²SCAN+U single point, 15 runs (spin-polarised): from 17 s (52 atoms, 4 k-points, cell with vacuum) to 10 min (156 atoms, 6 k-points, cell with vacuum) on 16 vCPUs, summing to 37 min.", "r²SCAN+U single point with band energies, 5 runs (spin-polarised): from 52 s (52 atoms, 12 k-points, bands at 1 k-point) to 18 min (156 atoms, 6 k-points, bands at 17 k-points, cell with vacuum) on 16 vCPUs, summing to 45 min.", "HSE06 single point with band energies (52 atoms, 12 k-points, bands at 3 k-points, spin-polarised): 3.7 min on 32 vCPUs (Intel Xeon).", "HSE06 single point (52 atoms, 4 k-points, spin-polarised, cell with vacuum): 24 min on 16 vCPUs (AMD EPYC).", "HSE06 single point, 3 runs (104 atoms, 2 k-points, spin-polarised, cell with vacuum): 50 to 65 min each on 32 vCPUs (AMD EPYC), summing to 2.8 h.", "Together these used 145 vCPU-hours.", "These runs were for 4 cuts of its faces together."]}}